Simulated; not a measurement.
{"property": "XPS core-level shifts at a defect", "host": "bixbyite In₂O₃", "formula": "In2O3", "space_group": "Ia-3", "defect": "F on a site of O next to a vacancy of In", "symbol": "F_O–v_In(-2)", "charge": -2, "series": ["Core-level shifts of F in bixbyite In₂O₃", "Core-level shifts of the host's atoms around a guest on a site of O next to a vacancy of In in bixbyite In₂O₃"], "method": "Every value is calculated by DFT, and not measured, in the plane-wave PAW program VASP 6.6.1. The cell has 160 sites, on a lattice from r²SCAN in our DFT code, with one mean-value k-point, a cutoff of 410 eV and the PAW files F, In_d and O. The start is the lowest state of this charge in an earlier search of many sites, shapes and spins, in r²SCAN and HSE06. Its relaxation is in the meta-GGA r²SCAN, as a closed shell. That state's bonds, charges and core levels are used to choose at most three atoms, within 5.5 Å of the defect. On that structure, r²SCAN, the screened hybrid HSE06 and the GGA PBEsol give each one's binding energy as the difference of two total energies (ΔSCF), without and with a whole core hole. Its electron leaves the cell, the valence electrons relax, and the atoms and the other core electrons are held. The hole has no spin, and there is no spin–orbit coupling. Such an energy holds a constant of the PAW file, so only its shift is given, from a reference in the same supercell. Our own code aligns each cell with the perfect one by its far atoms' core levels, and takes out the potential of a charged defect's images, as Kumagai and Oba's point charges (Phys. Rev. B 89, 195205) in the crystal's calculated static permittivity. Bader charges are from critic2, with the smooth valence density summed in the whole density's basins, so they can differ from all-electron ones. The warm-ups start from neutral atoms' density, which in a charged cell draws a harmless warning from VASP's mixer (BRMIX).", "definitions": "A positive shift is to a higher binding energy. It's that between two peaks of one sample, with one Fermi level, in the limit of few defects. A defect that moves the Fermi level also moves all the peaks together, which isn't counted. A charged defect's own potential is counted, with no screening by free carriers or by a nearby defect of the other sign. The initial-state part is from the Kohn–Sham core level in the ground state, and the screening part is the rest, which is negative where the electrons screen the hole better than at the reference. The final state is the one that an SCF with a closed shell reached, and there are no satellites, widths or intensities. Few atoms lie beside a dilute defect, so a shift doesn't show that its peak could be seen. A small v is a vacancy.", "lab_check": "This method missed its lab check, whose mark was a mean miss of 25%. On 36 shifts of a host's atom with one or two known bonds changed, r²SCAN's mean miss was 0.63 eV, or 56% of the measured shifts' mean size (59% in HSE06 and 52% in PBEsol). Of the 34 that were measured at 0.3 eV or more, it gave 33 the right sign and 1 almost no shift, but it gave the smaller shift of Si–H in silicon the wrong sign. All are lines of O, C, Si, Ge or As, so no metal's line was checked, and none was measured at a lone defect in a bulk crystal. They are of the same bond at a surface, at an interface or in a film, where its strain, screening and charge differ. Our shift was too large in 13 of the 14 where our defect was charged (mostly O–H), and too small in 15 of the 22 where it was neutral. On 6 shifts between two forms of a guest, mostly in heavily doped or implanted samples, r²SCAN's mean miss was 2.55 eV (89%), with every sign right. Most of that miss is from two shifts in SiO₂ between forms of opposite charge, which it made about 2.5 times too large.", "known_error": "In our tests in r²SCAN, a cell about twice as large moved 35 shifts at 16 charged defects by a mean 0.02 eV (1.5% of their mean size) and at most 0.08, and 12 shifts at 6 neutral ones by a mean 0.04 eV (6%) and at most 0.15, at a deep defect in silicon. A cutoff of 600 eV with harder PAW files for the light elements moved 20 shifts by a mean 0.01 eV (0.7%). Like atoms' core levels in the perfect cells differ by up to 0.04 eV, and mostly by under 0.01, so a shift of under 0.1 eV means little. Searching 61 defects again, with three times the random moves, found a lower state at 7 of their 183 stable charges (4%).", "lines": [{"line": "F 1s", "atom": "F1", "which": "the defect's own F", "neighbours_in_r²SCAN": "3 In at 2.15 to 2.35 Å and 2 O at 2.71 Å", "Bader_charge_in_r²SCAN_e": -0.79, "against": "the line of F_O(+1) in the same crystal", "shift_eV": {"r²SCAN": -1.55, "HSE06": -1.56, "PBEsol": -1.46}, "agreement_between_methods": "The three methods agree on the sign. They span 0.10 eV, or 7% of their mean size.", "parts_in_r²SCAN_eV": {"initial_state": -1.67, "screening": 0.12}, "alignment_and_images_included_in_r²SCAN_eV": -1.02, "reference_sites_in_r²SCAN": [{"neighbours": "4 In at 2.23 to 2.42 Å and 5 O at 2.75 to 2.84 Å", "Bader_charge_e": -0.81}]}, {"line": "In 3d", "atom": "In3", "which": "the In whose bonds the defect changes most, or one of several such, which is on or near a site of its own, 2.2 Å from the nearest part of the defect", "neighbours_in_r²SCAN": "5 O at 2.10 to 2.24 Å and 1 F at 2.21 Å", "Bader_charge_in_r²SCAN_e": 1.95, "against": "the line of In on the same kind of site in the perfect crystal", "shift_eV": {"r²SCAN": -0.52, "HSE06": -0.52, "PBEsol": -0.51}, "shift_from_the_mean_line_of_all_its_sites_eV": {"r²SCAN": -0.5, "HSE06": -0.5, "PBEsol": -0.5}, "agreement_between_methods": "The three methods agree on the sign. They span 0.01 eV, or 2% of their mean size.", "parts_in_r²SCAN_eV": {"initial_state": -0.57, "screening": 0.05}, "alignment_and_images_included_in_r²SCAN_eV": -0.71, "reference_sites_in_r²SCAN": [{"share": 0.25, "neighbours": "6 O at 2.18 Å", "Bader_charge_e": 1.94, "shift_from_the_mean_eV": -0.04}, {"is_this_atom's": true, "share": 0.75, "neighbours": "6 O at 2.13 to 2.23 Å", "Bader_charge_e": 1.93, "shift_from_the_mean_eV": 0.01}]}, {"line": "O 1s", "atom": "O7", "which": "the O whose bonds the defect changes most, or one of several such, which is on or near a site of its own, 2.4 Å from the nearest part of the defect", "neighbours_in_r²SCAN": "3 In at 2.04 to 2.13 Å", "Bader_charge_in_r²SCAN_e": -1.25, "against": "the line of O in the perfect crystal", "shift_eV": {"r²SCAN": -1.53, "HSE06": -1.58, "PBEsol": -1.46}, "agreement_between_methods": "The three methods agree on the sign. They span 0.12 eV, or 8% of their mean size.", "parts_in_r²SCAN_eV": {"initial_state": -1.63, "screening": 0.1}, "alignment_and_images_included_in_r²SCAN_eV": -0.69, "reference_sites_in_r²SCAN": [{"neighbours": "4 In at 2.13 to 2.23 Å", "Bader_charge_e": -1.29}]}], "structure_in_r²SCAN": {"shape": "One F lies on a 4-fold site of O, with 3 In at 2.15 to 2.35 Å and 2 O at 2.71 Å. A 6-fold site of In is empty, 2.37 Å from the F. The empty site of In is of kind 1 of 2, which has 6 O at 2.18 Å in the perfect crystal.", "largest_force_eV_per_Å": 0.04, "nearest_and_most_shifted_atoms": {"columns": "atom, x, y and z (Å from the defect's middle), Bader charge (e), and initial-state shift (eV; F 1s, In 3d and O 1s) from its own site in the perfect crystal, or for one of the defect's own atoms from its reference", "rows": ["F1 0.535 -0.813 -0.675 -0.79 -1.67", "In2 -0.573 -1.764 -2.258 +1.95 -0.25", "In3 2.068 -1.398 0.809 +1.95 -0.57", "In4 1.685 0.866 -1.848 +1.94 -0.55", "O5 1.045 2.243 -0.465 -1.25 -1.40", "O6 -2.115 -0.650 1.814 -1.25 -1.58", "O7 -1.687 2.407 2.133 -1.25 -1.63", "O8 -1.993 1.958 -0.939 -1.25 -1.59", "O9 0.957 -0.354 2.251 -1.25 -1.41", "O10 3.165 -0.173 -0.717 -1.29 -0.44", "O11 0.897 -0.532 -3.348 -1.28 -0.27", "O12 -1.493 -2.830 -0.691 -1.29 -0.45", "O13 0.890 -2.995 1.604 -1.29 -0.75", "In14 -3.023 2.964 0.638 +1.93 -1.03", "In15 -2.692 0.839 3.160 +1.93 -1.03", "In16 -0.563 -1.681 2.832 +1.93 -0.97", "In17 -0.511 3.313 -1.486 +1.93 -0.97"]}, "references": {"F_O(+1)": "One F lies on a 4-fold site of O, with 4 In at 2.23 to 2.42 Å and 5 O at 2.75 to 2.84 Å."}, "primitive_cell_Å": ["5.0785 5.0785 5.0785", "5.0785 -5.0785 -5.0785", "-5.0785 5.0785 -5.0785"], "supercell_matrix": [[-1, 1, 0], [-1, -1, -2], [-1, -2, -1]], "nearest_image_Å": 14.4}, "run_times": ["r²SCAN relaxation in VASP, with core levels and a triplet's single point, 2 runs (159 to 160 atoms): 1,466 to 2,217 s each on 16 vCPUs (AMD EPYC).", "r²SCAN relaxation of the perfect cell in VASP, with core levels and Bader charges (160 atoms): 545 s on 16 vCPUs (AMD EPYC).", "r²SCAN single point in VASP, and its Bader charges in critic2, 3 runs (159 to 160 atoms): 414 to 965 s each on 16 vCPUs (AMD EPYC).", "r²SCAN single points without a core hole and with each, in VASP, from a semilocal warm-up, 4 runs (159 to 160 atoms): 810 to 4,032 s each on 16 vCPUs (AMD EPYC, Intel Xeon).", "HSE06 single point without a core hole, in VASP, from a semilocal warm-up, 3 runs (159 to 160 atoms): 1,614 to 2,704 s each on 16 vCPUs (AMD EPYC, Intel Xeon).", "HSE06 single point with a core hole, in VASP, from a semilocal warm-up, 7 runs (159 to 160 atoms): 1,408 to 2,764 s each on 16 vCPUs (AMD EPYC, Intel Xeon).", "PBEsol single points without a core hole and with each, in VASP, from a semilocal warm-up, 4 runs (159 to 160 atoms): 446 to 1,126 s each on 16 vCPUs (AMD EPYC, Intel Xeon).", "PBEsol single point without a core hole, in VASP, from a semilocal warm-up (160 atoms): 215 s on 16 vCPUs (AMD EPYC)."]}